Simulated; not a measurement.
{"formula": "LaMoO4", "space_group": "P4/nbm", "property": "a calculation that gave no result", "of": {"calculation": "magnetocrystalline anisotropy", "settings": {"functional": "r2SCAN", "self-consistent": false}}, "method": {"name": "magnetocrystalline anisotropy, for the crystal as relaxed in r²SCAN+U (U = 2.7 eV on Mo)", "program": "dft"}, "notes": ["The remaining notes are on the crystal's structure and ground state.", "The gap in r²SCAN+U may be too narrow, but a U on Mo or W can also open a gap in a crystal that is really a metal.", "r²SCAN+U can choose the wrong magnetic order, or give one to a crystal that really has none.", "A U can give moments to a compound with one d electron that really has none, as it does the metal SrVO₃, and VO₂, whose ions really pair."], "caution": "The crystal's structure or ground state is in some doubt; see the notes after the results.", "structure": {"origin_choice": 2, "cell": {"a": 5.697, "c": 5.173}, "sites": [["La", "2a", 0.25, 0.25, 0], ["Mo", "2d", 0.75, 0.25, 0.5], ["O", "8m", 0.0773, 0.9227, 0.2626]], "relaxed_in": "r²SCAN+U (U = 2.7 eV on Mo)", "starting_structure": "a calculated one from the Alexandria database"}, "ground_state": {"method": "r²SCAN+U", "program": "dft", "energy_above_hull_meV_per_atom": 38, "magnetic_order": "antiferromagnetic"}, "notes_on_the_results": {"notes": ["The anisotropy is not settled, since r²SCAN loses the gap that the crystal has in its ground state; and since the spins' response to spin–orbit coupling could not be solved in second variation. The finest k-mesh has 250 points, with a smearing of 0.1 eV.", "The remaining notes are on the crystal's structure and ground state.", "The crystal's relaxation began in space group Pnc2 with 12 atoms in the primitive cell, and ended within 0.03 Å of the higher symmetry of space group P4/nbm.", "Another structure of this formula, one from Alexandria in space group C2/c, lies 28 meV per atom below the crystal."]}, "run_times": {"this_calculation": ["r²SCAN single point with force-theorem magnetic anisotropy, stopped by an error (12 atoms, 108 k-points, spin-polarised): 46 s on 16 vCPUs (AMD EPYC).", "r²SCAN single point (12 atoms, 108 k-points, spin-polarised): 49 s on 4 vCPUs (AMD EPYC).", "r²SCAN single point (12 atoms, 250 k-points, spin-polarised): 36 s on 16 vCPUs (AMD EPYC).", "pymatgen, Ewald sums of magnetic dipoles: 1 s on 4 vCPUs (AMD EPYC).", "Together these used 25 vCPU-minutes."]}}